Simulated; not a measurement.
{"material": "amorphous Y₀.₈Ga₀.₂O₁.₅ on 4H-SiC", "family": "amorphous insulators on GaN and silicon carbide", "design": {"channel": "4H-SiC", "host": "Y", "guest": "Ga", "share": 0.2, "nitrogen": 0}, "what": "one periodic stack of amorphous Y₀.₈Ga₀.₂O₁.₅ and 4H-SiC(0001), with two interfaces", "formula": "Ga8Y32C120H24O72Si120", "method": "Quenched from the melt with the learned potential PET-MAD, and partly relaxed in r²SCAN with the channel's inner planes held. The barriers use this stack's line-up, HSE06 edges for the channel, and dielectric-dependent PBE0 edges for the vibrating glass. The channel is two mirrored halves, whose backs are capped with hydrogen and face each other across a gap.", "check_against_measurements": {"summary": "Barriers for holes were compared with 18 photoemission values from three groups, mostly of simple oxides on GaN. A change of insulator within one group's values was 0.63 eV off, against 1.03 eV for predicting no change, but among the metal oxides alone it was hardly better than predicting no change. Barriers for electrons failed the same check (1.6 eV off, no better than no change), and oxynitrides, the interface's own dipole and the other properties are unchecked.", "properties": {"barrier for holes": {"bar": "missed, with an error in a change of 0.63 eV, where 0.5 was allowed and predicting no change gives 1.03", "least_change_taken_as_resolved": "0.65 eV"}}, "failed": {"barrier for electrons": "an error in a change of 1.63 eV, against a bar of 0.50 and 1.60 for predicting no change"}}, "known_limit": "Against 12 measured cases on GaN and SiC, ten of this method's conduction edges were within about 0.8 eV, as often high as low. MgO's was about 3 eV too low, and that of an oxide of Al and Ti 1.5 eV too high. So a change in the barrier for electrons between insulators was no better than predicting none.", "caveats": ["By our own rule, a cell is partly crystallised if its cations' strongest Bragg peak is over half a perfect crystal's. Glassy ones have 0.15 to 0.4 of it, and some lie between.", "The hybrid's gaps of these glasses can miss those of real films by about 2 eV either way. Silica's is 9.9 eV against a measured 8.9 (Afanas'ev and Stesmans, 2000), and MgO's barriers on GaN are 2.3 eV for holes and 0.1 for electrons, against a measured 1.2 and 2.8 (Supardan and colleagues, 2019)."], "quench_ps": 13.8, "partly_crystallised": false, "strongest_bragg_peak_of_the_cations": 0.304, "barriers_ev": {"electrons": -0.329, "holes": 2.727}, "r2scan_gap_at_one_k_point_ev": 1.664, "largest_force_left_ev_angstrom": 0.078, "structure_from_learned_potential": {"lattice_angstrom": [[9.228, 5.328, 0.0], [-9.228, 5.328, 0.0], [0.0, 0.0, 46.267]], "sites_fractional": [["Si", 0.998, 0.5005, 0.5943], ["Si", 0.1657, 0.8352, 0.5946], ["Si", 0.9987, 0.0012, 0.5931], ["Si", 0.1647, 0.3316, 0.5926], ["Si", 0.3331, 0.6664, 0.5942], ["Si", 0.3331, 0.1647, 0.5911], ["Si", 0.4992, 0.4986, 0.5932], ["Si", 0.6677, 0.8334, 0.5934], ["Si", 0.4995, 0.9978, 0.5921], ["Si", 0.666, 0.3302, 0.5913], ["Si", 0.8308, 0.6637, 0.5935], ["Si", 0.831, 0.1672, 0.5903], ["C", 0.1659, 0.6674, 0.5806], ["C", 0.3326, 0.9977, 0.5791], ["C", 0.1658, 0.1659, 0.5787], ["C", 0.3322, 0.4993, 0.5797], ["C", 0.4994, 0.8316, 0.5794], ["C", 0.5, 0.3329, 0.5786], ["C", 0.6657, 0.6652, 0.5797], ["C", 0.8332, 0.0003, 0.5787], ["C", 0.6636, 0.1639, 0.5777], ["C", 0.8326, 0.499, 0.5791], ["C", 0.9981, 0.8326, 0.5801], ["C", 0.0002, 0.335, 0.5793], ["Si", 0.1664, 0.6669, 0.5389], ["Si", 0.3329, 0.999, 0.5381], ["Si", 0.1662, 0.1665, 0.5379], ["Si", 0.3331, 0.5001, 0.5384], ["Si", 0.4996, 0.8328, 0.5384], ["Si", 0.5001, 0.3336, 0.5378], ["Si", 0.6664, 0.6663, 0.5385], ["Si", 0.8333, 0.9997, 0.538], ["Si", 0.6657, 0.1659, 0.5373], ["Si", 0.8335, 0.5003, 0.5382], ["Si", 0.9996, 0.833, 0.5387], ["Si", 0.0006, 0.3343, 0.5381], ["C", 0.1667, 0.5, 0.5244], ["C", 0.3333, 0.8333, 0.5244], ["C", 0.1667, 1.0, 0.5244], ["C", 0.3333, 0.3333, 0.5244], ["C", 0.5, 0.6667, 0.5244], ["C", 0.5, 0.1667, 0.5244], ["C", 0.6667, 0.5, 0.5244], ["C", 0.8333, 0.8333, 0.5244], ["C", 0.6667, 1.0, 0.5244], ["C", 0.8333, 0.3333, 0.5244], ["C", 0.0, 0.6667, 0.5244], ["C", 0.0, 0.1667, 0.5244], ["Si", 0.1667, 0.5, 0.4835], ["Si", 0.3333, 0.8333, 0.4835], ["Si", 0.1667, 1.0, 0.4835], ["Si", 0.3333, 0.3333, 0.4835], ["Si", 0.5, 0.6667, 0.4835], ["Si", 0.5, 0.1667, 0.4835], ["Si", 0.6667, 0.5, 0.4835], ["Si", 0.8333, 0.8333, 0.4835], ["Si", 0.6667, 1.0, 0.4835], ["Si", 0.8333, 0.3333, 0.4835], ["Si", 0.0, 0.6667, 0.4835], ["Si", 0.0, 0.1667, 0.4835], ["C", 0.1667, 0.6667, 0.4698], ["C", 0.3333, 0.0, 0.4698], ["C", 0.1667, 0.1667, 0.4698], ["C", 0.3333, 0.5, 0.4698], ["C", 0.5, 0.8333, 0.4698], ["C", 0.5, 0.3333, 0.4698], ["C", 0.6667, 0.6667, 0.4698], ["C", 0.8333, 0.0, 0.4698], ["C", 0.6667, 0.1667, 0.4698], ["C", 0.8333, 0.5, 0.4698], ["C", 0.0, 0.8333, 0.4698], ["C", 0.0, 0.3333, 0.4698], ["Si", 0.1667, 0.6667, 0.429], ["Si", 0.3333, 0.0, 0.429], ["Si", 0.1667, 0.1667, 0.429], ["Si", 0.3333, 0.5, 0.429], ["Si", 0.5, 0.8333, 0.429], ["Si", 0.5, 0.3333, 0.429], ["Si", 0.6667, 0.6667, 0.429], ["Si", 0.8333, 0.0, 0.429], ["Si", 0.6667, 0.1667, 0.429], ["Si", 0.8333, 0.5, 0.429], ["Si", 0.0, 0.8333, 0.429], ["Si", 0.0, 0.3333, 0.429], ["C", 1.0, 0.5, 0.4156], ["C", 0.1667, 0.8333, 0.4156], ["C", 0.0, 0.0, 0.4156], ["C", 0.1667, 0.3333, 0.4156], ["C", 0.3333, 0.6667, 0.4156], ["C", 0.3333, 0.1667, 0.4156], ["C", 0.5, 0.5, 0.4156], ["C", 0.6667, 0.8333, 0.4156], ["C", 0.5, 1.0, 0.4156], ["C", 0.6667, 0.3333, 0.4156], ["C", 0.8333, 0.6667, 0.4156], ["C", 0.8333, 0.1667, 0.4156], ["Si", 1.0, 0.5, 0.3746], ["Si", 0.1667, 0.8333, 0.3746], ["Si", 0.0, 0.0, 0.3746], ["Si", 0.1667, 0.3333, 0.3746], ["Si", 0.3333, 0.6667, 0.3746], ["Si", 0.3333, 0.1667, 0.3746], ["Si", 0.5, 0.5, 0.3746], ["Si", 0.6667, 0.8333, 0.3746], ["Si", 0.5, 1.0, 0.3746], ["Si", 0.6667, 0.3333, 0.3746], ["Si", 0.8333, 0.6667, 0.3746], ["Si", 0.8333, 0.1667, 0.3746], ["C", 0.1667, 0.6667, 0.361], ["C", 0.3333, 0.0, 0.361], ["C", 0.1667, 0.1667, 0.361], ["C", 0.3333, 0.5, 0.361], ["C", 0.5, 0.8333, 0.361], ["C", 0.5, 0.3333, 0.361], ["C", 0.6667, 0.6667, 0.361], ["C", 0.8333, 0.0, 0.361], ["C", 0.6667, 0.1667, 0.361], ["C", 0.8333, 0.5, 0.361], ["C", 0.0, 0.8333, 0.361], ["C", 0.0, 0.3333, 0.361], ["H", 0.1667, 0.6667, 0.3379], ["H", 0.3333, 0.0, 0.3379], ["H", 0.1667, 0.1667, 0.3379], ["H", 0.3333, 0.5, 0.3379], ["H", 0.5, 0.8333, 0.3379], ["H", 0.5, 0.3333, 0.3379], ["H", 0.6667, 0.6667, 0.3379], ["H", 0.8333, 0.0, 0.3379], ["H", 0.6667, 0.1667, 0.3379], ["H", 0.8333, 0.5, 0.3379], ["H", 0.0, 0.8333, 0.3379], ["H", 0.0, 0.3333, 0.3379], ["Si", 0.0069, 0.501, 0.0001], ["Si", 0.1694, 0.8344, 0.997], ["Si", 0.9945, 0.9945, 0.9988], ["Si", 0.1639, 0.3284, 0.0003], ["Si", 0.3362, 0.6724, 0.9983], ["Si", 0.3274, 0.1627, 0.9986], ["Si", 0.5005, 0.504, 0.9988], ["Si", 0.6691, 0.8433, 0.9993], ["Si", 0.5026, 0.0046, 0.9983], ["Si", 0.6641, 0.3325, 0.999], ["Si", 0.8407, 0.6616, 0.9992], ["Si", 0.8361, 0.1761, 0.9991], ["C", 0.1697, 0.6701, 0.013], ["C", 0.3345, 0.0011, 0.0123], ["C", 0.1633, 0.1621, 0.0132], ["C", 0.333, 0.5013, 0.0122], ["C", 0.5013, 0.8372, 0.0128], ["C", 0.4969, 0.3338, 0.012], ["C", 0.6713, 0.6709, 0.0112], ["C", 0.8344, 0.0057, 0.013], ["C", 0.6665, 0.1688, 0.0131], ["C", 0.8345, 0.4954, 0.0132], ["C", 0.0017, 0.8317, 0.0125], ["C", 0.0027, 0.3347, 0.0142], ["Si", 0.1674, 0.6677, 0.0539], ["Si", 0.3335, 0.0, 0.0536], ["Si", 0.166, 0.1655, 0.0541], ["Si", 0.3332, 0.5004, 0.0538], ["Si", 0.5, 0.8342, 0.0539], ["Si", 0.4991, 0.3332, 0.0537], ["Si", 0.6677, 0.6677, 0.0535], ["Si", 0.8336, 0.0012, 0.054], ["Si", 0.6665, 0.1669, 0.054], ["Si", 0.8336, 0.499, 0.0542], ["Si", 0.0006, 0.833, 0.0537], ["Si", 0.0003, 0.3334, 0.0546], ["C", 0.1667, 0.5, 0.0679], ["C", 0.3333, 0.8333, 0.0679], ["C", 0.1667, 1.0, 0.0679], ["C", 0.3333, 0.3333, 0.0679], ["C", 0.5, 0.6667, 0.0679], ["C", 0.5, 0.1667, 0.0679], ["C", 0.6667, 0.5, 0.0679], ["C", 0.8333, 0.8333, 0.0679], ["C", 0.6667, 1.0, 0.0679], ["C", 0.8333, 0.3333, 0.0679], ["C", 0.0, 0.6667, 0.0679], ["C", 0.0, 0.1667, 0.0679], ["Si", 0.1667, 0.5, 0.1088], ["Si", 0.3333, 0.8333, 0.1088], ["Si", 0.1667, 1.0, 0.1088], ["Si", 0.3333, 0.3333, 0.1088], ["Si", 0.5, 0.6667, 0.1088], ["Si", 0.5, 0.1667, 0.1088], ["Si", 0.6667, 0.5, 0.1088], ["Si", 0.8333, 0.8333, 0.1088], ["Si", 0.6667, 1.0, 0.1088], ["Si", 0.8333, 0.3333, 0.1088], ["Si", 0.0, 0.6667, 0.1088], ["Si", 0.0, 0.1667, 0.1088], ["C", 0.1667, 0.6667, 0.1225], ["C", 0.3333, 0.0, 0.1225], ["C", 0.1667, 0.1667, 0.1225], ["C", 0.3333, 0.5, 0.1225], ["C", 0.5, 0.8333, 0.1225], ["C", 0.5, 0.3333, 0.1225], ["C", 0.6667, 0.6667, 0.1225], ["C", 0.8333, 0.0, 0.1225], ["C", 0.6667, 0.1667, 0.1225], ["C", 0.8333, 0.5, 0.1225], ["C", 0.0, 0.8333, 0.1225], ["C", 0.0, 0.3333, 0.1225], ["Si", 0.1667, 0.6667, 0.1633], ["Si", 0.3333, 0.0, 0.1633], ["Si", 0.1667, 0.1667, 0.1633], ["Si", 0.3333, 0.5, 0.1633], ["Si", 0.5, 0.8333, 0.1633], ["Si", 0.5, 0.3333, 0.1633], ["Si", 0.6667, 0.6667, 0.1633], ["Si", 0.8333, 0.0, 0.1633], ["Si", 0.6667, 0.1667, 0.1633], ["Si", 0.8333, 0.5, 0.1633], ["Si", 0.0, 0.8333, 0.1633], ["Si", 0.0, 0.3333, 0.1633], ["C", 1.0, 0.5, 0.1768], ["C", 0.1667, 0.8333, 0.1768], ["C", 0.0, 0.0, 0.1768], ["C", 0.1667, 0.3333, 0.1768], ["C", 0.3333, 0.6667, 0.1768], ["C", 0.3333, 0.1667, 0.1768], ["C", 0.5, 0.5, 0.1768], ["C", 0.6667, 0.8333, 0.1768], ["C", 0.5, 1.0, 0.1768], ["C", 0.6667, 0.3333, 0.1768], ["C", 0.8333, 0.6667, 0.1768], ["C", 0.8333, 0.1667, 0.1768], ["Si", 1.0, 0.5, 0.2177], ["Si", 0.1667, 0.8333, 0.2177], ["Si", 0.0, 0.0, 0.2177], ["Si", 0.1667, 0.3333, 0.2177], ["Si", 0.3333, 0.6667, 0.2177], ["Si", 0.3333, 0.1667, 0.2177], ["Si", 0.5, 0.5, 0.2177], ["Si", 0.6667, 0.8333, 0.2177], ["Si", 0.5, 1.0, 0.2177], ["Si", 0.6667, 0.3333, 0.2177], ["Si", 0.8333, 0.6667, 0.2177], ["Si", 0.8333, 0.1667, 0.2177], ["C", 0.1667, 0.6667, 0.2313], ["C", 0.3333, 0.0, 0.2313], ["C", 0.1667, 0.1667, 0.2313], ["C", 0.3333, 0.5, 0.2313], ["C", 0.5, 0.8333, 0.2313], ["C", 0.5, 0.3333, 0.2313], ["C", 0.6667, 0.6667, 0.2313], ["C", 0.8333, 0.0, 0.2313], ["C", 0.6667, 0.1667, 0.2313], ["C", 0.8333, 0.5, 0.2313], ["C", 0.0, 0.8333, 0.2313], ["C", 0.0, 0.3333, 0.2313], ["H", 0.1667, 0.6667, 0.2544], ["H", 0.3333, 0.0, 0.2544], ["H", 0.1667, 0.1667, 0.2544], ["H", 0.3333, 0.5, 0.2544], ["H", 0.5, 0.8333, 0.2544], ["H", 0.5, 0.3333, 0.2544], ["H", 0.6667, 0.6667, 0.2544], ["H", 0.8333, 0.0, 0.2544], ["H", 0.6667, 0.1667, 0.2544], ["H", 0.8333, 0.5, 0.2544], ["H", 0.0, 0.8333, 0.2544], ["H", 0.0, 0.3333, 0.2544], ["Y", 0.2006, 0.4981, 0.9379], ["Y", 0.7759, 0.503, 0.7399], ["O", 0.6698, 0.3178, 0.6267], ["O", 0.1663, 0.9577, 0.6893], ["Y", 0.1176, 0.1354, 0.9327], ["O", 0.4901, 0.4838, 0.6288], ["O", 0.5992, 0.1281, 0.7774], ["O", 0.3228, 0.3078, 0.7932], ["Y", 0.846, 0.4268, 0.9333], ["Y", 0.5248, 0.8108, 0.6625], ["Y", 0.1836, 0.9502, 0.8499], ["O", 0.0387, 0.3523, 0.6838], ["Y", 0.8132, 0.297, 0.7946], ["Ga", 0.7392, 0.9045, 0.8155], ["Y", 0.8091, 0.8914, 0.7339], ["O", 0.9803, 0.9825, 0.9637], ["O", 0.4346, 0.6194, 0.6924], ["O", 0.5154, 0.9138, 0.9043], ["Y", 0.7845, 0.4825, 0.6611], ["O", 0.0755, 0.9621, 0.8118], ["O", 0.9519, 0.1254, 0.7394], ["O", 0.6737, 0.8595, 0.9634], ["O", 0.961, 0.4093, 0.834], ["O", 0.5336, 0.4013, 0.8469], ["Y", 0.1699, 0.8168, 0.7229], ["O", 0.4133, 0.1453, 0.904], ["O", 0.8104, 0.7742, 0.9024], ["O", 0.9629, 0.7146, 0.847], ["O", 0.8293, 0.8921, 0.7808], ["O", 0.5123, 0.0132, 0.9624], ["O", 0.6544, 0.333, 0.9631], ["O", 0.51, 0.6228, 0.8781], ["Y", 0.5927, 0.2553, 0.8753], ["O", 0.1643, 0.3215, 0.6288], ["O", 0.5523, 0.8779, 0.8208], ["O", 0.5362, 0.3665, 0.7513], ["O", 0.8222, 0.1738, 0.6257], ["O", 0.5079, 0.5139, 0.9626], ["O", 0.021, 0.4974, 0.9648], ["Y", 0.044, 0.3745, 0.7296], ["O", 0.7968, 0.9392, 0.8552], ["Y", 0.4653, 0.4453, 0.7106], ["Ga", 0.414, 0.6977, 0.7277], ["Y", 0.046, 0.1162, 0.7879], ["O", 0.3727, 0.0477, 0.8174], ["O", 0.2875, 0.3575, 0.9125], ["O", 0.1108, 0.0145, 0.8886], ["Y", 0.1602, 0.5911, 0.6646], ["O", 0.7066, 0.0479, 0.6763], ["O", 0.9925, 0.5016, 0.6297], ["Y", 0.4776, 0.3302, 0.9357], ["Y", 0.3469, 0.9383, 0.9293], ["O", 0.761, 0.2404, 0.8993], ["O", 0.4602, 0.5938, 0.7561], ["Y", 0.7065, 0.0432, 0.932], ["O", 0.8573, 0.1207, 0.8092], ["O", 0.1164, 0.26, 0.8446], ["O", 0.6911, 0.533, 0.6984], ["Y", 0.4582, 0.7861, 0.8651], ["Y", 0.0744, 0.6016, 0.8642], ["Ga", 0.3299, 0.3259, 0.6437], ["Y", 0.7103, 0.6281, 0.8663], ["O", 0.9148, 0.0988, 0.9055], ["O", 0.5927, 0.8723, 0.7266], ["O", 0.6766, 0.189, 0.8375], ["O", 0.0512, 0.5095, 0.9057], ["O", 0.7771, 0.4947, 0.7897], ["O", 0.8292, 0.6556, 0.6294], ["Y", 0.8757, 0.1868, 0.8607], ["O", 0.6934, 0.6888, 0.8189], ["O", 0.2651, 0.5626, 0.8458], ["O", 0.1818, 0.8409, 0.962], ["O", 0.9223, 0.963, 0.69], ["O", 0.6709, 0.8364, 0.6282], ["O", 0.3343, 0.1675, 0.6266], ["Y", 0.3356, 0.4048, 0.8675], ["O", 0.8362, 0.1987, 0.964], ["O", 0.263, 0.814, 0.8692], ["O", 0.9957, 0.0072, 0.6287], ["Ga", 0.917, 0.9488, 0.8857], ["O", 0.5877, 0.2089, 0.68], ["Y", 0.3545, 0.0307, 0.6631], ["O", 0.2139, 0.6289, 0.7293], ["Ga", 0.2982, 0.427, 0.7681], ["O", 0.1541, 0.3145, 0.9647], ["O", 0.9962, 0.6431, 0.683], ["O", 0.6742, 0.4582, 0.9042], ["Ga", 0.539, 0.0404, 0.8139], ["O", 0.3359, 0.6686, 0.6297], ["Y", 0.9379, 0.1399, 0.6602], ["Y", 0.9848, 0.8364, 0.6591], ["O", 0.9371, 0.7324, 0.7473], ["O", 0.3139, 0.1572, 0.9625], ["Y", 0.6175, 0.0956, 0.7228], ["O", 0.3213, 0.2672, 0.6808], ["O", 0.1145, 0.3896, 0.7829], ["O", 0.2401, 0.346, 0.732], ["O", 0.8249, 0.3279, 0.7413], ["Ga", 0.1307, 0.4121, 0.8233], ["Y", 0.9117, 0.747, 0.7985], ["Y", 0.7094, 0.7004, 0.9431], ["O", 0.3404, 0.6784, 0.963], ["Ga", 0.6651, 0.1556, 0.6487], ["O", 0.5051, 0.0037, 0.6285], ["Y", 0.138, 0.1234, 0.7131], ["Y", 0.3815, 0.1333, 0.7706], ["O", 0.1635, 0.0397, 0.7524], ["Y", 0.5643, 0.4702, 0.8006], ["O", 0.392, 0.0086, 0.7324], ["O", 0.1686, 0.8526, 0.6301], ["O", 0.3356, 0.825, 0.6802], ["O", 0.8448, 0.6405, 0.9638]]}, "structure_after_r2scan": {"lattice_angstrom": [[9.228, 5.328, 0.0], [-9.228, 5.328, 0.0], [0.0, 0.0, 46.267]], "sites_fractional": [["Si", 0.9962, 0.4993, 0.5939], ["Si", 0.1648, 0.8341, 0.5948], ["Si", 0.9984, 0.0013, 0.5934], ["Si", 0.1642, 0.3314, 0.5927], ["Si", 0.333, 0.6655, 0.5942], ["Si", 0.3324, 0.1645, 0.5913], ["Si", 0.4989, 0.4982, 0.5934], ["Si", 0.6675, 0.833, 0.5936], ["Si", 0.499, 0.997, 0.5921], ["Si", 0.6649, 0.3291, 0.5917], ["Si", 0.8302, 0.664, 0.5937], ["Si", 0.8302, 0.1665, 0.5908], ["C", 0.1653, 0.6667, 0.5808], ["C", 0.3321, 0.9974, 0.5795], ["C", 0.1654, 0.1657, 0.5789], ["C", 0.3319, 0.4988, 0.5798], ["C", 0.4991, 0.8311, 0.5796], ["C", 0.4995, 0.3323, 0.5789], ["C", 0.6652, 0.6649, 0.5799], ["C", 0.8328, 0.0002, 0.579], ["C", 0.6633, 0.1635, 0.578], ["C", 0.831, 0.4986, 0.5793], ["C", 0.9979, 0.8327, 0.5804], ["C", 0.9992, 0.334, 0.5795], ["Si", 0.1664, 0.6668, 0.5389], ["Si", 0.3328, 0.9989, 0.5382], ["Si", 0.1661, 0.1664, 0.538], ["Si", 0.3331, 0.4999, 0.5385], ["Si", 0.4997, 0.8327, 0.5384], ["Si", 0.5001, 0.3335, 0.538], ["Si", 0.6663, 0.6661, 0.5385], ["Si", 0.8333, 0.9997, 0.5381], ["Si", 0.6656, 0.1657, 0.5375], ["Si", 0.833, 0.5, 0.5382], ["Si", 0.9995, 0.8331, 0.5387], ["Si", 0.0004, 0.3339, 0.5381], ["C", 0.1667, 0.5, 0.5244], ["C", 0.3333, 0.8333, 0.5244], ["C", 0.1667, 1.0, 0.5244], ["C", 0.3333, 0.3333, 0.5244], ["C", 0.5, 0.6667, 0.5244], ["C", 0.5, 0.1667, 0.5244], ["C", 0.6667, 0.5, 0.5244], ["C", 0.8333, 0.8333, 0.5244], ["C", 0.6667, 1.0, 0.5244], ["C", 0.8333, 0.3333, 0.5244], ["C", 0.0, 0.6667, 0.5244], ["C", 0.0, 0.1667, 0.5244], ["Si", 0.1667, 0.5, 0.4835], ["Si", 0.3333, 0.8333, 0.4835], ["Si", 0.1667, 1.0, 0.4835], ["Si", 0.3333, 0.3333, 0.4835], ["Si", 0.5, 0.6667, 0.4835], ["Si", 0.5, 0.1667, 0.4835], ["Si", 0.6667, 0.5, 0.4835], ["Si", 0.8333, 0.8333, 0.4835], ["Si", 0.6667, 1.0, 0.4835], ["Si", 0.8333, 0.3333, 0.4835], ["Si", 0.0, 0.6667, 0.4835], ["Si", 0.0, 0.1667, 0.4835], ["C", 0.1667, 0.6667, 0.4698], ["C", 0.3333, 0.0, 0.4698], ["C", 0.1667, 0.1667, 0.4698], ["C", 0.3333, 0.5, 0.4698], ["C", 0.5, 0.8333, 0.4698], ["C", 0.5, 0.3333, 0.4698], ["C", 0.6667, 0.6667, 0.4698], ["C", 0.8333, 0.0, 0.4698], ["C", 0.6667, 0.1667, 0.4698], ["C", 0.8333, 0.5, 0.4698], ["C", 0.0, 0.8333, 0.4698], ["C", 0.0, 0.3333, 0.4698], ["Si", 0.1667, 0.6667, 0.429], ["Si", 0.3333, 0.0, 0.429], ["Si", 0.1667, 0.1667, 0.429], ["Si", 0.3333, 0.5, 0.429], ["Si", 0.5, 0.8333, 0.429], ["Si", 0.5, 0.3333, 0.429], ["Si", 0.6667, 0.6667, 0.429], ["Si", 0.8333, 0.0, 0.429], ["Si", 0.6667, 0.1667, 0.429], ["Si", 0.8333, 0.5, 0.429], ["Si", 0.0, 0.8333, 0.429], ["Si", 0.0, 0.3333, 0.429], ["C", 1.0, 0.5, 0.4156], ["C", 0.1667, 0.8333, 0.4156], ["C", 0.0, 0.0, 0.4156], ["C", 0.1667, 0.3333, 0.4156], ["C", 0.3333, 0.6667, 0.4156], ["C", 0.3333, 0.1667, 0.4156], ["C", 0.5, 0.5, 0.4156], ["C", 0.6667, 0.8333, 0.4156], ["C", 0.5, 1.0, 0.4156], ["C", 0.6667, 0.3333, 0.4156], ["C", 0.8333, 0.6667, 0.4156], ["C", 0.8333, 0.1667, 0.4156], ["Si", 1.0, 0.5, 0.3746], ["Si", 0.1667, 0.8333, 0.3746], ["Si", 0.0, 0.0, 0.3746], ["Si", 0.1667, 0.3333, 0.3746], ["Si", 0.3333, 0.6667, 0.3746], ["Si", 0.3333, 0.1667, 0.3746], ["Si", 0.5, 0.5, 0.3746], ["Si", 0.6667, 0.8333, 0.3746], ["Si", 0.5, 1.0, 0.3746], ["Si", 0.6667, 0.3333, 0.3746], ["Si", 0.8333, 0.6667, 0.3746], ["Si", 0.8333, 0.1667, 0.3746], ["C", 0.1667, 0.6667, 0.361], ["C", 0.3333, 0.0, 0.361], ["C", 0.1667, 0.1667, 0.361], ["C", 0.3333, 0.5, 0.361], ["C", 0.5, 0.8333, 0.361], ["C", 0.5, 0.3333, 0.361], ["C", 0.6667, 0.6667, 0.361], ["C", 0.8333, 0.0, 0.361], ["C", 0.6667, 0.1667, 0.361], ["C", 0.8333, 0.5, 0.361], ["C", 0.0, 0.8333, 0.361], ["C", 0.0, 0.3333, 0.361], ["H", 0.1667, 0.6667, 0.3379], ["H", 0.3333, 0.0, 0.3379], ["H", 0.1667, 0.1667, 0.3379], ["H", 0.3333, 0.5, 0.3379], ["H", 0.5, 0.8333, 0.3379], ["H", 0.5, 0.3333, 0.3379], ["H", 0.6667, 0.6667, 0.3379], ["H", 0.8333, 0.0, 0.3379], ["H", 0.6667, 0.1667, 0.3379], ["H", 0.8333, 0.5, 0.3379], ["H", 0.0, 0.8333, 0.3379], ["H", 0.0, 0.3333, 0.3379], ["Si", 0.0073, 0.5019, 0.0003], ["Si", 0.1696, 0.8355, 0.9973], ["Si", 0.9951, 0.9961, 0.9993], ["Si", 0.1635, 0.328, 0.0005], ["Si", 0.3358, 0.672, 0.9986], ["Si", 0.3281, 0.1636, 0.9993], ["Si", 0.5001, 0.5029, 0.9991], ["Si", 0.6691, 0.8405, 0.9995], ["Si", 0.5028, 0.0038, 0.9984], ["Si", 0.6644, 0.333, 0.9996], ["Si", 0.8394, 0.6629, 0.9994], ["Si", 0.8355, 0.1761, 0.9993], ["C", 0.1698, 0.6707, 0.013], ["C", 0.3351, 0.0014, 0.0124], ["C", 0.1638, 0.1628, 0.0136], ["C", 0.3328, 0.501, 0.0122], ["C", 0.5016, 0.8364, 0.0127], ["C", 0.4974, 0.334, 0.0124], ["C", 0.6702, 0.6698, 0.0118], ["C", 0.8337, 0.0054, 0.0129], ["C", 0.6662, 0.1686, 0.0133], ["C", 0.8351, 0.4968, 0.0132], ["C", 0.0016, 0.8325, 0.0125], ["C", 0.0024, 0.3348, 0.0142], ["Si", 0.1673, 0.6678, 0.0539], ["Si", 0.3336, 1.0, 0.0537], ["Si", 0.1659, 0.1655, 0.0543], ["Si", 0.3331, 0.5002, 0.0538], ["Si", 0.5, 0.834, 0.0539], ["Si", 0.4991, 0.3331, 0.0539], ["Si", 0.6674, 0.6674, 0.0537], ["Si", 0.8333, 0.0013, 0.054], ["Si", 0.6663, 0.1667, 0.0541], ["Si", 0.8338, 0.4992, 0.0542], ["Si", 0.0007, 0.8331, 0.0537], ["Si", 0.0002, 0.3333, 0.0546], ["C", 0.1667, 0.5, 0.0679], ["C", 0.3333, 0.8333, 0.0679], ["C", 0.1667, 1.0, 0.0679], ["C", 0.3333, 0.3333, 0.0679], ["C", 0.5, 0.6667, 0.0679], ["C", 0.5, 0.1667, 0.0679], ["C", 0.6667, 0.5, 0.0679], ["C", 0.8333, 0.8333, 0.0679], ["C", 0.6667, 1.0, 0.0679], ["C", 0.8333, 0.3333, 0.0679], ["C", 0.0, 0.6667, 0.0679], ["C", 0.0, 0.1667, 0.0679], ["Si", 0.1667, 0.5, 0.1088], ["Si", 0.3333, 0.8333, 0.1088], ["Si", 0.1667, 1.0, 0.1088], ["Si", 0.3333, 0.3333, 0.1088], ["Si", 0.5, 0.6667, 0.1088], ["Si", 0.5, 0.1667, 0.1088], ["Si", 0.6667, 0.5, 0.1088], ["Si", 0.8333, 0.8333, 0.1088], ["Si", 0.6667, 1.0, 0.1088], ["Si", 0.8333, 0.3333, 0.1088], ["Si", 0.0, 0.6667, 0.1088], ["Si", 0.0, 0.1667, 0.1088], ["C", 0.1667, 0.6667, 0.1225], ["C", 0.3333, 0.0, 0.1225], ["C", 0.1667, 0.1667, 0.1225], ["C", 0.3333, 0.5, 0.1225], ["C", 0.5, 0.8333, 0.1225], ["C", 0.5, 0.3333, 0.1225], ["C", 0.6667, 0.6667, 0.1225], ["C", 0.8333, 0.0, 0.1225], ["C", 0.6667, 0.1667, 0.1225], ["C", 0.8333, 0.5, 0.1225], ["C", 0.0, 0.8333, 0.1225], ["C", 0.0, 0.3333, 0.1225], ["Si", 0.1667, 0.6667, 0.1633], ["Si", 0.3333, 0.0, 0.1633], ["Si", 0.1667, 0.1667, 0.1633], ["Si", 0.3333, 0.5, 0.1633], ["Si", 0.5, 0.8333, 0.1633], ["Si", 0.5, 0.3333, 0.1633], ["Si", 0.6667, 0.6667, 0.1633], ["Si", 0.8333, 0.0, 0.1633], ["Si", 0.6667, 0.1667, 0.1633], ["Si", 0.8333, 0.5, 0.1633], ["Si", 0.0, 0.8333, 0.1633], ["Si", 0.0, 0.3333, 0.1633], ["C", 1.0, 0.5, 0.1768], ["C", 0.1667, 0.8333, 0.1768], ["C", 0.0, 0.0, 0.1768], ["C", 0.1667, 0.3333, 0.1768], ["C", 0.3333, 0.6667, 0.1768], ["C", 0.3333, 0.1667, 0.1768], ["C", 0.5, 0.5, 0.1768], ["C", 0.6667, 0.8333, 0.1768], ["C", 0.5, 1.0, 0.1768], ["C", 0.6667, 0.3333, 0.1768], ["C", 0.8333, 0.6667, 0.1768], ["C", 0.8333, 0.1667, 0.1768], ["Si", 1.0, 0.5, 0.2177], ["Si", 0.1667, 0.8333, 0.2177], ["Si", 0.0, 0.0, 0.2177], ["Si", 0.1667, 0.3333, 0.2177], ["Si", 0.3333, 0.6667, 0.2177], ["Si", 0.3333, 0.1667, 0.2177], ["Si", 0.5, 0.5, 0.2177], ["Si", 0.6667, 0.8333, 0.2177], ["Si", 0.5, 1.0, 0.2177], ["Si", 0.6667, 0.3333, 0.2177], ["Si", 0.8333, 0.6667, 0.2177], ["Si", 0.8333, 0.1667, 0.2177], ["C", 0.1667, 0.6667, 0.2313], ["C", 0.3333, 0.0, 0.2313], ["C", 0.1667, 0.1667, 0.2313], ["C", 0.3333, 0.5, 0.2313], ["C", 0.5, 0.8333, 0.2313], ["C", 0.5, 0.3333, 0.2313], ["C", 0.6667, 0.6667, 0.2313], ["C", 0.8333, 0.0, 0.2313], ["C", 0.6667, 0.1667, 0.2313], ["C", 0.8333, 0.5, 0.2313], ["C", 0.0, 0.8333, 0.2313], ["C", 0.0, 0.3333, 0.2313], ["H", 0.1667, 0.6667, 0.2544], ["H", 0.3333, 0.0, 0.2544], ["H", 0.1667, 0.1667, 0.2544], ["H", 0.3333, 0.5, 0.2544], ["H", 0.5, 0.8333, 0.2544], ["H", 0.5, 0.3333, 0.2544], ["H", 0.6667, 0.6667, 0.2544], ["H", 0.8333, 0.0, 0.2544], ["H", 0.6667, 0.1667, 0.2544], ["H", 0.8333, 0.5, 0.2544], ["H", 0.0, 0.8333, 0.2544], ["H", 0.0, 0.3333, 0.2544], ["Y", 0.2041, 0.495, 0.9382], ["Y", 0.7868, 0.508, 0.7405], ["O", 0.6671, 0.3149, 0.6274], ["O", 0.1666, 0.9582, 0.6898], ["Y", 0.1214, 0.1323, 0.9332], ["O", 0.4904, 0.484, 0.6292], ["O", 0.5983, 0.134, 0.7784], ["O", 0.3271, 0.3124, 0.7943], ["Y", 0.8457, 0.4132, 0.9346], ["Y", 0.5241, 0.8102, 0.6619], ["Y", 0.1862, 0.9439, 0.8516], ["O", 0.0408, 0.3583, 0.6839], ["Y", 0.8137, 0.2978, 0.7951], ["Ga", 0.7436, 0.9017, 0.815], ["Y", 0.8037, 0.918, 0.7338], ["O", 0.9828, 0.9877, 0.9642], ["O", 0.4769, 0.6466, 0.697], ["O", 0.521, 0.8994, 0.9055], ["Y", 0.7858, 0.4847, 0.6603], ["O", 0.077, 0.966, 0.8144], ["O", 0.9587, 0.1409, 0.7399], ["O", 0.6752, 0.8519, 0.9635], ["O", 0.9599, 0.4069, 0.8349], ["O", 0.5368, 0.4013, 0.8463], ["Y", 0.1777, 0.8099, 0.7222], ["O", 0.4179, 0.138, 0.9045], ["O", 0.8168, 0.7715, 0.9015], ["O", 0.972, 0.7125, 0.847], ["O", 0.8368, 0.8905, 0.7795], ["O", 0.5136, 0.0105, 0.9625], ["O", 0.6552, 0.3331, 0.9638], ["O", 0.5132, 0.6185, 0.8783], ["Y", 0.5943, 0.2536, 0.8755], ["O", 0.1636, 0.3227, 0.6291], ["O", 0.556, 0.8743, 0.8211], ["O", 0.5402, 0.3667, 0.7512], ["O", 0.8209, 0.173, 0.6264], ["O", 0.5062, 0.509, 0.9628], ["O", 0.0233, 0.4985, 0.9649], ["Y", 0.0503, 0.3826, 0.7298], ["O", 0.8, 0.9413, 0.8551], ["Y", 0.4733, 0.4472, 0.711], ["Ga", 0.4288, 0.705, 0.7315], ["Y", 0.0508, 0.1199, 0.7897], ["O", 0.3692, 0.031, 0.8183], ["O", 0.2925, 0.3543, 0.9123], ["O", 0.1136, 0.0149, 0.8886], ["Y", 0.1545, 0.5912, 0.6624], ["O", 0.7057, 0.0461, 0.6774], ["O", 0.9868, 0.4993, 0.6294], ["Y", 0.4794, 0.3245, 0.9362], ["Y", 0.3473, 0.9242, 0.9291], ["O", 0.7577, 0.2316, 0.8997], ["O", 0.468, 0.5966, 0.7601], ["Y", 0.7088, 0.036, 0.933], ["O", 0.8546, 0.1167, 0.8087], ["O", 0.1153, 0.2595, 0.8448], ["O", 0.6985, 0.5311, 0.6989], ["Y", 0.4617, 0.7824, 0.8657], ["Y", 0.078, 0.5981, 0.8659], ["Ga", 0.3292, 0.3253, 0.6435], ["Y", 0.7142, 0.6238, 0.866], ["O", 0.9162, 0.0951, 0.906], ["O", 0.5889, 0.892, 0.7333], ["O", 0.6757, 0.1826, 0.8382], ["O", 0.0493, 0.4952, 0.906], ["O", 0.7775, 0.4957, 0.7904], ["O", 0.8299, 0.6584, 0.6297], ["Y", 0.8742, 0.1837, 0.8614], ["O", 0.7043, 0.6948, 0.8192], ["O", 0.2656, 0.5623, 0.8469], ["O", 0.1839, 0.8443, 0.9622], ["O", 0.9264, 0.9699, 0.6912], ["O", 0.672, 0.8361, 0.6285], ["O", 0.3322, 0.1663, 0.6271], ["Y", 0.3376, 0.4004, 0.8674], ["O", 0.8345, 0.2004, 0.9641], ["O", 0.2649, 0.8094, 0.874], ["O", 0.9969, 0.0083, 0.6293], ["Ga", 0.9196, 0.948, 0.8854], ["O", 0.5779, 0.2003, 0.6804], ["Y", 0.3501, 0.0252, 0.6622], ["O", 0.2297, 0.6316, 0.7319], ["Ga", 0.2996, 0.4283, 0.7687], ["O", 0.1539, 0.3128, 0.9649], ["O", 0.998, 0.6436, 0.6833], ["O", 0.676, 0.4544, 0.9042], ["Ga", 0.5415, 0.0355, 0.8138], ["O", 0.3363, 0.6675, 0.6299], ["Y", 0.9413, 0.144, 0.6602], ["Y", 0.9841, 0.8389, 0.6596], ["O", 0.974, 0.7187, 0.751], ["O", 0.3147, 0.1604, 0.9632], ["Y", 0.6095, 0.1072, 0.7241], ["O", 0.3203, 0.2745, 0.6812], ["O", 0.1186, 0.3934, 0.7839], ["O", 0.2471, 0.3539, 0.7323], ["O", 0.829, 0.331, 0.7426], ["Ga", 0.1308, 0.4136, 0.824], ["Y", 0.9257, 0.7502, 0.7984], ["Y", 0.7034, 0.6916, 0.9414], ["O", 0.3394, 0.6777, 0.963], ["Ga", 0.6621, 0.1523, 0.6491], ["O", 0.5038, 0.0001, 0.6289], ["Y", 0.143, 0.1258, 0.7142], ["Y", 0.3786, 0.1339, 0.773], ["O", 0.1623, 0.0533, 0.7553], ["Y", 0.5691, 0.4799, 0.7996], ["O", 0.3851, 0.0133, 0.7343], ["O", 0.1665, 0.8474, 0.6306], ["O", 0.3326, 0.8206, 0.6807], ["O", 0.8404, 0.6435, 0.9641]]}, "definitions": "The barrier for holes is the channel's valence edge less the insulator's, and that for electrons is the insulator's conduction edge less the channel's. By our own rule, the glass's valence edge passes over one filled level for every 20 anions, which in oxides usually puts it 0.2 to 0.7 eV under the highest, and with nitrogen can put it further. Its conduction edge passes over up to as many empty levels that are spread over fewer than ten atoms.", "run_times": ["r²SCAN and HSE06 on the channel's crystal (8 atoms): 8 s on 16 vCPUs (Intel Xeon).", "melt, quench and vibrations of the glass with PET-MAD, 6 runs (100 atoms): 1,269 to 1,953 s each on 4 vCPUs (AMD EPYC).", "r²SCAN relaxation of the glass in the DFT code, 6 runs (100 atoms): 99 to 642 s each on 16 vCPUs (AMD EPYC, Intel Xeon).", "levels of the glass in the DFT code, once with HSE06 and twice with dielectric-dependent PBE0, 6 runs (100 atoms): 203 to 307 s each on 16 vCPUs (AMD EPYC).", "melt and quench of the insulator on the channel with PET-MAD, 10 runs (280 atoms): 1,130 to 2,402 s each on 16 vCPUs (AMD EPYC).", "r²SCAN relaxation of the stack in the DFT code, 10 runs (376 atoms): 203 to 528 s each on 16 vCPUs (AMD EPYC, Intel Xeon)."]}